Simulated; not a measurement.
{"series": "Crystals of Al and Sc", "what_changes": "the composition, and with it the structure", "about": "These values are gathered from the members' own records, and the series may have further members that aren't given here. A pair of members is compared in the methods that have both. The methods disagree on it if two put it in opposite orders, each by more than any stated margin, and it's otherwise too close to tell if one is within that margin. Signs are counted likewise. A percentage is null where the mean size is within the margin. Agreement between methods doesn't show that they're right.", "quantities": [{"quantity": "the static energy of formation from the elements, in eV an atom", "methods_and_checks": ["Plane-wave PAW DFT, with no Hubbard U or spin–orbit coupling. rev-vdW-DF2 made the structures, and the other functionals are single points on those. Each energy had a search for lower electronic states, and is extrapolated to no smearing. optB88-vdW is close kin to rev-vdW-DF2, so their agreement shows little, and RPBE has no dispersion, which leaves layered and molecular crystals strained or unbound. Against 26 measured enthalpies of formation of silicides and aluminides, the mean absolute error was 0.032 eV an atom (5.9% of the mean size) in rev-vdW-DF2, 0.046 (8.6%) in r²SCAN+rVV10, 0.049 (9.1%) in optB88-vdW and 0.026 (4.8%) in RPBE. In rev-vdW-DF2, 226 differences between them of over 0.1 eV an atom (0.29 on average) were 15% off, and 100% had the right sign. So rev-vdW-DF2 met our pass mark (0.07 eV an atom and 15%, with differences under 50% off and 85% right in sign). Other solids weren't checked."], "members": [{"member": "Al3Sc in Pm-3m (221)", "rev-vdW-DF2": -0.48, "r²SCAN+rVV10": -0.496, "optB88-vdW": -0.487, "RPBE": -0.44}, {"member": "ScAl2 in Fd-3m (227)", "rev-vdW-DF2": -0.497, "r²SCAN+rVV10": -0.545, "optB88-vdW": -0.507, "RPBE": -0.479}, {"member": "ScAl in Pm-3m (221)", "rev-vdW-DF2": -0.474, "r²SCAN+rVV10": -0.489, "optB88-vdW": -0.483, "RPBE": -0.435}, {"member": "Sc2Al in P6_3/mmc (194)", "rev-vdW-DF2": -0.367, "r²SCAN+rVV10": -0.392, "optB88-vdW": -0.381, "RPBE": -0.347}], "agreement": {"margin": 0.01, "all methods": {"on_each_member's_sign": {"agree": 4, "disagree": 0}, "on_each_pair's_order": {"agree": 5, "disagree": 0, "too_close_to_tell": 1}}, "r²SCAN+rVV10 against rev-vdW-DF2": {"on_each_member's_sign": {"agree": 4, "disagree": 0}, "on_each_pair's_order": {"agree": 5, "disagree": 0, "too_close_to_tell": 1}, "mean_difference": -0.026, "mean_absolute_difference_as_percent_of_the_mean_size": 5.7, "mean_absolute_difference_in_changes_between_members_as_percent_of_their_mean_size": 27.3}, "optB88-vdW against rev-vdW-DF2": {"on_each_member's_sign": {"agree": 4, "disagree": 0}, "on_each_pair's_order": {"agree": 5, "disagree": 0, "too_close_to_tell": 1}, "mean_difference": -0.01, "mean_absolute_difference_as_percent_of_the_mean_size": 2.2, "mean_absolute_difference_in_changes_between_members_as_percent_of_their_mean_size": 5.6}, "RPBE against rev-vdW-DF2": {"on_each_member's_sign": {"agree": 4, "disagree": 0}, "on_each_pair's_order": {"agree": 5, "disagree": 0, "too_close_to_tell": 1}, "mean_difference": 0.0292, "mean_absolute_difference_as_percent_of_the_mean_size": 6.4, "mean_absolute_difference_in_changes_between_members_as_percent_of_their_mean_size": 21.5}}}]}